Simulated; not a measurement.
{"formula": "ScAgSi", "space_group": "Pnma", "property": "plasma frequency and Fermi velocity", "method": {"name": "r²SCAN", "program": "The DFT code and BoltzTraP2 26.3.1", "known_error": "In our tests on 28 metals, its plasma frequencies missed the measured ones by 13% in the median and were mostly too high, most of all in the magnets Fe and FeSn, at 1.7 and 2.6 times the measured."}, "notes": ["BoltzTraP2 interpolated the bands from 2970 irreducible k-points. The sums over the Fermi surface are at 300 K, without spin–orbit coupling. The plasma frequency is Drude's, unscreened. All electrons are taken to have one mean free path λ, which isn't calculated. Correlations that make electrons heavier are left out."], "caution": "Some of these results are doubtful; see the notes after them.", "values": {"plasma_frequency_eV": 1.1, "rms_fermi_velocity_1e5_m_per_s": 2.5, "resistivity_times_mean_free_path_1e-16_ohm_m2": 116, "lowest_plasma_frequency_eV": 0.7, "highest_plasma_frequency_eV": 1.51, "resistivity_times_mean_free_path_along_best_axis_1e-16_ohm_m2": 66.7, "resistivity_times_mean_free_path_along_worst_axis_1e-16_ohm_m2": 239}, "structure": {"cell": {"a": 6.772, "b": 4.024, "c": 7.791}, "sites": [["Sc", "4c", 0.0296, 0.25, 0.1798], ["Ag", "4c", 0.142, 0.25, 0.5577], ["Si", "4c", 0.2466, 0.25, 0.8728]], "relaxed_in": "r²SCAN", "starting_structure": "a calculated one, made by putting other elements into a structure from the Materials Project or the Crystallography Open Database and relaxing it with the learned potential PET-OMat"}, "ground_state": {"method": "r²SCAN", "program": "dft", "energy_above_hull_meV_per_atom": 29, "magnetic_order": "none"}, "notes_on_the_results": {"notes": ["The plasma frequency is 1.51 eV along b, 0.92 along c and 0.70 along a, with a root mean square of 1.10. On their own k-mesh, these sums have 0.13 states per eV and atom at the Fermi level.", "The resistivity times λ is 66.7 × 10⁻¹⁶ Ω m² along b, 152 along c and 239 along a, with a harmonic mean of 116.", "In this method it has few carriers, whose number rests on a slight overlap of the bands, so these figures are only rough.", "The remaining notes are on the crystal's structure and ground state.", "Another structure of this formula, one built by analogy with a form of ScAgGe, in space group P-62m, lies 14 meV per atom below the crystal."]}, "run_times": {"this_property": ["r²SCAN single point with band energies, 10 runs (12 atoms, 224 k-points): from 8 s (bands at 75 k-points) to 57 s (bands at 1,485 k-points) on 16 vCPUs, summing to 4.1 min.", "BoltzTraP2, band interpolation and Boltzmann transport, 5 runs (12 atoms, 6 bands): from 2 s (75 irreducible k-points) to 56 s (2,970 irreducible k-points) on 4 vCPUs (AMD EPYC), summing to 70 s.", "Together these used 70 vCPU-minutes."]}}